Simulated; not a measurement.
{"formula": "BaCu2HfS4", "space_group": "I222", "property": "electric field gradients and quadrupole couplings", "method": {"name": "r²SCAN", "program": "dft", "known_error": "In our tests on 74 crystals, 83 quadrupole couplings of various elements lay typically 10% from the measured ones, and within 25% four times in five, though small ones can be far off."}, "notes": ["The gradients are for atoms at rest. Vzz is the tensor's principal value of largest size. A coupling is the size of eQVzz/h, for the isotope's tabulated quadrupole moment Q (Stone, IAEA, INDC(NDS)-0833, 2021).", "Spin–orbit coupling is left out, which can move the gradients at and beside Hf. In our tests it moved some heavy elements' by next to nothing, and Bi's in Bi₂Se₃ by over half.", "The remaining notes are on the crystal's structure and ground state.", "r²SCAN puts Cu's and Ag's filled d levels too high, so such a compound's gap is typically 0.6 to 1.1 eV too narrow, and can close."], "structure": {"cell": {"a": 6.151, "b": 7.516, "c": 8.329}, "sites": [["Ba", "2a", 0, 0, 0], ["Cu", "4j", 0, 0.5, 0.1496], ["Hf", "2c", 0, 0, 0.5], ["S", "8k", 0.2227, 0.1786, 0.326]], "relaxed_in": "r²SCAN", "starting_structure": "a calculated one from the Alexandria database"}, "values": {"sites": {"Ba": {"Vzz_1e21_V_per_m2": 6.49, "asymmetry": 0.41, "isotope": "137Ba", "quadrupole_coupling_size_MHz": 37.0, "highest_NQR_line_MHz": 19.0}, "Cu": {"Vzz_1e21_V_per_m2": -8.9, "asymmetry": 0.05, "Vzz_axis": "towards a neighbouring S", "isotope": "63Cu", "quadrupole_coupling_size_MHz": 47.4, "highest_NQR_line_MHz": 23.7}, "Hf": {"Vzz_1e21_V_per_m2": -8.0, "asymmetry": 0.08, "isotope": "177Hf", "quadrupole_coupling_size_MHz": 652, "highest_NQR_line_MHz": 140}, "S": {"Vzz_1e21_V_per_m2": 3.97, "asymmetry": 0.38, "isotope": "33S", "quadrupole_coupling_size_MHz": 6.67, "highest_NQR_line_MHz": 3.41}}}, "ground_state": {"method": "r²SCAN", "program": "dft", "energy_above_hull_meV_per_atom": 83, "magnetic_order": "none"}, "notes_on_the_results": {"notes": ["Among the atoms of Cu, Vzz lies along 2 different directions.", "By Löwdin's projections, Cu's d orbitals hold 9.77 electrons, and dxy + dx²−y² − (dxz + dyz)/2 − dz² is +0.14, with z along the axis of Vzz. These counts move charge from anions to cations, so they compare only between sites with like neighbours, and to about 0.03 electron. A positive imbalance makes Vzz more positive, but uneven p orbitals, which aren't counted, often outweigh it."]}, "run_times": {"this_property": ["r²SCAN single point with electric field gradients (8 atoms, 6×6×6 k-mesh): 22 s on 4 vCPUs (AMD EPYC).", "r²SCAN single point (8 atoms, 6×6×6 k-mesh): 26 s on 4 vCPUs (AMD EPYC).", "Together these used 3.2 vCPU-minutes."]}}